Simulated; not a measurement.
{"formula": "SrY4S6", "space_group": "Cmcm", "property": "relaxed structure and formation energy", "method": {"name": "r²SCAN", "program": "dft", "known_error": "On compounds other than oxides and halides in our tests, it missed measured formation enthalpies by 0.06 eV per atom and volumes by 1.6% on average. Its competing phases and elements may have used any of our builds. Put on one zero, their energies agreed within 0.13 meV per atom in nine of ten, but about one magnetic run in fifty ended in another state."}, "notes": ["A learned potential took the relaxation's first steps, and DFT finished it. No distortion of lower symmetry was looked for, except any that an order of spins or orbitals brings, so the crystal may be unstable against one.", "The hull is built from a list of measured and predicted phases of these elements, in the same method. Most of those were relaxed by a learned potential and then loosely by DFT, which in a few left the potential's cell as it was.", "In our tests the cohesive energies of 22 transition metals missed by 0.4 eV per atom on average, and a compound carries its elements' errors in proportion.", "The states at the Fermi level are averaged over about 0.1 eV.", "A label such as Y1 counts that element's sites, in the structure's order.", "The formation energy is relative to fcc Sr (ferromagnetic in r²SCAN, unlike the real metal; the moments lower that metal by about 8 meV per Sr atom), hcp Y (ferromagnetic in r²SCAN, unlike the real metal; the moments lower that metal by about 40 meV per Y atom) and orthorhombic S₈.", "Our list of phases has no other structure of this formula, so none was compared."], "structure": {"cell": {"a": 3.938, "b": 12.959, "c": 20.168}, "sites": [["Sr", "4c", 0, 0.1577, 0.25], ["Y", "8f", 0, 0.0946, 0.6291], ["Y", "8f", 0, 0.3629, 0.5406], ["S", "4a", 0, 0, 0], ["S", "4c", 0, 0.8239, 0.25], ["S", "8f", 0, 0.2705, 0.0853], ["S", "8f", 0, 0.4573, 0.6604]], "relaxed_in": "r²SCAN", "before_relaxation": {"source": "a calculated one from the Alexandria database", "space_group": "Cmcm", "cell": {"a": 3.946, "b": 12.998, "c": 20.238}, "sites": [["Sr", "4c", 0, 0.1575, 0.25], ["Y", "8f", 0, 0.0947, 0.6289], ["Y", "8f", 0, 0.3627, 0.5406], ["S", "4a", 0, 0, 0], ["S", "4c", 0, 0.8235, 0.25], ["S", "8f", 0, 0.2701, 0.0854], ["S", "8f", 0, 0.4575, 0.6605]]}}, "values": {"formation_energy_eV_per_atom": -2.379, "energy_above_hull_meV_per_atom": 21, "cohesive_energy_eV_per_atom": 5.65, "band_gap_eV": 0.0, "states_at_fermi_level_per_eV_per_atom": 0.29, "unenhanced_sommerfeld_coefficient_mJ_per_K2_per_mol_of_atoms": 0.69, "density_g_per_cm3": 4.1, "volume_Å3_per_atom": 23.39, "magnetic_order": "none", "dimensions_of_bonding": 3, "is_polar": false, "nearest_neighbours_Å": {"Y–S": 2.66, "Sr–S": 2.92}, "neighbours": {"Sr": "8 S (2 at 2.92, 4 at 3.06 and 2 at 3.63 Å) [1 more S at 4.33 Å]", "Y1 and Y2": "6 S at 2.66 to 2.88 Å [YS₆ octahedron, angles 86 to 93°]", "S1": "6 Y (4 at 2.78 and 2 at 2.88 Å)", "S2": "2 Y at 2.66 Å and 2 Sr at 2.92 Å", "S3": "5 Y (2 at 2.77, 2 at 2.78 and 1 at 2.81 Å) and 1 Sr at 3.63 Å", "S4": "3 Y (1 at 2.71 and 2 at 2.73 Å) and 2 Sr at 3.06 Å"}, "shortest_distances_of_other_pairs_Å": {"Y–Y": 3.89, "Sr–Sr": 3.94}, "lowest_mixture_of_other_formulas": [{"formula": "Y5S6", "space_group": "C2/m", "share_of_atoms": 0.667, "formation_energy_eV_per_atom": -2.368, "structure_is_from": "Alexandria"}, {"formula": "SrY2S4", "space_group": "Pnma", "share_of_atoms": 0.212, "formation_energy_eV_per_atom": -2.462, "structure_is_from": "the Materials Project"}, {"formula": "SrS", "space_group": "Fm-3m", "share_of_atoms": 0.121, "formation_energy_eV_per_atom": -2.464, "structure_is_from": "the Materials Project"}], "energy_above_that_mixture_meV_per_atom": 21}, "notes_on_the_results": {"notes": ["Through its 8 S, Sr shares faces with 2 Sr, edges with 10 Y, and corners with 6 Y. Through its 6 S, Y1 shares edges with 3 Sr and 7 Y, and corners with 2 Sr and 4 Y (Y–S–Y 133 to 180°). Through its 6 S, Y2 shares edges with 2 Sr and 10 Y, and corners with 1 Sr and 4 Y (Y–S–Y 180°).", "No lower state came from starting with parallel or opposed spins."]}, "run_times": {"relaxation_and_ground_state": ["The learned potential PET-MAD, first guess at the structure, which DFT may not use (22 atoms): 13 s on 4 vCPUs (AMD EPYC).", "r²SCAN single point (22 atoms, 24 k-points, spin-polarised): 23 s on 4 vCPUs (AMD EPYC).", "r²SCAN single point, 11 runs: from 6 s (22 atoms, 96 k-points, light settings) to 44 s (44 atoms, 48 k-points, spin-polarised, light settings) on 16 vCPUs (AMD EPYC), summing to 3.9 min.", "r²SCAN relaxation (22 atoms, 80 k-points, 5 steps): 18 s on 16 vCPUs (AMD EPYC).", "r²SCAN single point with band energies (22 atoms, 80 k-points, bands at 115 k-points): 28 s on 16 vCPUs (AMD EPYC).", "Together these used 77 vCPU-minutes."]}}